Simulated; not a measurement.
{"formula": "MnNi5", "space_group": "Amm2", "property": "orbital make-up of the electronic states", "method": {"name": "r²SCAN, with Löwdin's projections of the states", "program": "our DFT code", "known_error": "In our tests on 61 crystals, our DFT code and VASP agreed within 0.05 eV on a centre and 1 point on a share nine times in ten, but another choice of orbitals often changes a share by 10 to 60% of itself, and typically moves a centre by 0.1 eV, or by 0.3 for an early metal's d and 0.7 for a metal's p."}, "notes": ["Our DFT code projects the states on free atoms' orbitals, made orthogonal by Löwdin's method, and our own script averages over energy, so counts and shares are approximate.", "A shell's centre is the mean energy of the middle 80% of its filled states, over all its element's atoms, and its marks are the means around their 10% and 90% points. Its count includes its share of the bonds, so a formally empty shell has one too.", "Energies are from the Fermi level, and states are counted down to −12 eV. A shell may have gaps between its marks, so its centre is a mean and needn't be a level. Weight in a distant band can pull a mark far out, and the centre too.", "Densities of states are of both spins, and are converged to about 5%, except beside narrow peaks and in dips. Those at the Fermi level are averaged over about 0.1 eV, so beside a steep edge they take in its tail.", "The rest of the states lies in shells that aren't named, such as most elements' outer s, or in no orbital, as between the atoms. Most metals' empty p shells aren't projected on, so their neighbours' counts and shares take in part of that weight.", "The remaining notes are on the crystal's structure and ground state.", "r²SCAN can give a metal moments that are too large, or that the real one lacks, and can choose the wrong order."], "caution": "The crystal's structure or ground state is in some doubt; see the notes after the results.", "structure": {"cell": {"a": 4.048, "b": 2.542, "c": 12.86}, "sites": [["Mn", "2a", 0, 0, 0], ["Ni", "2a", 0, 0, 0.3315], ["Ni", "2a", 0, 0, 0.6689], ["Ni", "2b", 0.5, 0, 0.1163], ["Ni", "2b", 0.5, 0, 0.444], ["Ni", "2b", 0.5, 0, 0.782]], "relaxed_in": "r²SCAN", "starting_structure": "a calculated one from the Alexandria database"}, "values": {"filled_shells": {"Mn 3d": {"electrons_per_atom": 5.7, "centre_eV": -2.62, "lower_mark_eV": -4.8, "upper_mark_eV": -0.8}, "Ni 3d": {"electrons_per_atom": 8.8, "centre_eV": -2.27, "lower_mark_eV": -4.2, "upper_mark_eV": -0.7}}, "states_at_the_fermi_level_per_eV_per_atom": 0.89, "mean_states_per_eV_per_atom_in_ranges_from_the_fermi_level": {"−1.5 to 0 eV": 1.81, "−0.3 to 0 eV": 0.93, "0 to 0.3 eV": 1.02, "0 to 1.5 eV": 0.65}, "shares_at_the_fermi_level_percent": {"Ni 3d": 86, "Mn 3d": 4, "the rest": 10}, "states_at_the_fermi_level_per_eV_per_atom_of_its_element": {"Mn 3d": 0.22, "Ni 3d": 0.91}}, "ground_state": {"method": "r²SCAN", "program": "our DFT code", "energy_above_hull_meV_per_atom": 87, "magnetic_order": "ferromagnetic"}, "notes_on_the_results": {"notes": ["Within 1.5 eV of the Fermi level the density of states, per eV and atom and averaged over about 0.1 eV, is highest (2.79) at −1.25 eV. Within 1.5 eV of the Fermi level it is lowest (0.45) at +1.25 eV.", "The remaining notes are on the crystal's structure and ground state.", "Another structure of this formula, one from Alexandria in space group Cmmm, lies 81 meV per atom below the crystal."]}, "run_times": {"this_property": ["Our DFT code, r²SCAN single point with density of states (6 atoms, 1,764 k-points, 10,816-point k-mesh for the density of states, spin-polarised): 2.5 min on 16 vCPUs (AMD EPYC)."]}}